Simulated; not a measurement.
{"formula": "Sc3Mg3Pd2Pt", "space_group": "P-62m", "property": "orbital make-up of the electronic states", "method": {"name": "r²SCAN, with Löwdin's projections of the states", "program": "our DFT code", "known_error": "In our tests on 61 crystals, our DFT code and VASP agreed within 0.05 eV on a centre and 1 point on a share nine times in ten, but another choice of orbitals often changes a share by 10 to 60% of itself, and typically moves a centre by 0.1 eV, or by 0.3 for an early metal's d and 0.7 for a metal's p."}, "notes": ["Our DFT code projects the states on free atoms' orbitals, made orthogonal by Löwdin's method, and our own script averages over energy, so counts and shares are approximate.", "A shell's centre is the mean energy of the middle 80% of its filled states, over all its element's atoms, and its marks are the means around their 10% and 90% points. Its count includes its share of the bonds, so a formally empty shell has one too.", "Energies are from the Fermi level, and states are counted down to −12 eV, or −17 for Sc 3d. A shell may have gaps between its marks, so its centre is a mean and needn't be a level. Weight in a distant band can pull a mark far out, and the centre too.", "Densities of states are of both spins, and are converged to about 5%, except beside narrow peaks and in dips. Those at the Fermi level are averaged over about 0.1 eV, so beside a steep edge they take in its tail.", "The rest of the states lies in shells that aren't named, such as most elements' outer s, or in no orbital, as between the atoms. Most metals' empty p shells aren't projected on, so their neighbours' counts and shares take in part of that weight.", "The d shell of Sc is wide enough to take in part of the neighbours' states, so its weight in the filled states and at the Fermi level can be too high.", "These states are calculated without spin–orbit coupling, which would split Pt 5d."], "structure": {"cell": {"a": 7.065, "c": 3.984}, "sites": [["Sc", "3f", 0.4047, 0, 0], ["Mg", "3g", 0.7485, 0, 0.5], ["Pd", "2d", "1/3", "2/3", 0.5], ["Pt", "1a", 0, 0, 0]], "relaxed_in": "r²SCAN", "starting_structure": "a calculated one from the Open Quantum Materials Database"}, "values": {"filled_shells": {"Sc 3d": {"electrons_per_atom": 1.8, "centre_eV": -1.94, "lower_mark_eV": -4.2, "upper_mark_eV": -0.2}, "Pd 4d": {"electrons_per_atom": 9.4, "centre_eV": -3.55, "lower_mark_eV": -4.1, "upper_mark_eV": -2.9}, "Pt 5d": {"electrons_per_atom": 9.3, "centre_eV": -3.77, "lower_mark_eV": -4.6, "upper_mark_eV": -2.9}}, "states_at_the_fermi_level_per_eV_per_atom": 0.7, "mean_states_per_eV_per_atom_in_ranges_from_the_fermi_level": {"−1.5 to 0 eV": 0.45, "−0.3 to 0 eV": 0.66, "0 to 0.3 eV": 0.76, "0 to 1.5 eV": 0.87}, "shares_at_the_fermi_level_percent": {"Sc 3d": 56, "Pd 4d": 4, "Pt 5d": 2, "the rest": 38}, "states_at_the_fermi_level_per_eV_per_atom_of_its_element": {"Sc 3d": 1.17, "Pd 4d": 0.11, "Pt 5d": 0.12}}, "ground_state": {"method": "r²SCAN", "program": "our DFT code", "energy_above_hull_meV_per_atom": 23, "magnetic_order": "none"}, "notes_on_the_results": {"notes": ["Within 1.5 eV of the Fermi level the density of states, per eV and atom and averaged over about 0.1 eV, is highest (1.63) at the upper end of that range. Within 1.5 eV of the Fermi level it is lowest (0.28) at −0.80 eV."]}, "run_times": {"this_property": ["Our DFT code, r²SCAN single point with density of states (9 atoms, 324 k-points, 2,057-point k-mesh for the density of states): 22 s on 16 vCPUs (AMD EPYC)."]}}